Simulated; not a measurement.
{"formula": "Er5Si4", "space_group": "Pnma", "property": "orbital make-up of the electronic states", "method": {"name": "r²SCAN, with Löwdin's projections of the states", "program": "our DFT code", "known_error": "In our tests on 61 crystals, our DFT code and VASP agreed within 0.05 eV on a centre and 1 point on a share nine times in ten, but another choice of orbitals often changes a share by 10 to 60% of itself, and typically moves a centre by 0.1 eV, or by 0.3 for an early metal's d and 0.7 for a metal's p."}, "notes": ["Our DFT code projects the states on free atoms' orbitals, made orthogonal by Löwdin's method, and our own script averages over energy, so counts and shares are approximate.", "A shell's centre is the mean energy of the middle 80% of its filled states, over all its element's atoms, and its marks are the means around their 10% and 90% points. Its count includes its share of the bonds, so a formally empty shell has one too.", "Energies are from the Fermi level, and states are counted down to −17 eV. A shell may have gaps between its marks, so its centre is a mean and needn't be a level. Weight in a distant band can pull a mark far out, and the centre too.", "Densities of states are of both spins, and are converged to about 5%, except beside narrow peaks and in dips. Those at the Fermi level are averaged over about 0.1 eV, so beside a steep edge they take in its tail.", "The rest of the states lies in shells that aren't named, such as most elements' outer s, or in no orbital, as between the atoms. Most metals' empty p shells aren't projected on, so their neighbours' counts and shares take in part of that weight.", "The d shell of Er is wide enough to take in part of the neighbours' states, so its weight in the filled states and at the Fermi level can be too high.", "The remaining notes are on the crystal's structure and ground state.", "Er is calculated as trivalent, with its 4f electrons held in the core, so their moment and levels are left out. Its PAW file is pslibrary's, regenerated with an added f projector that was set by agreement with VASP."], "caution": "The crystal's structure or ground state is in some doubt; see the notes after the results.", "values": {"filled_shells": {"Er 5d": {"electrons_per_atom": 2.1, "centre_eV": -2.34, "lower_mark_eV": -6.8, "upper_mark_eV": -0.2}, "Si 3p": {"electrons_per_atom": 3.1, "centre_eV": -2.63, "lower_mark_eV": -5.1, "upper_mark_eV": -1.3}}, "states_at_the_fermi_level_per_eV_per_atom": 0.68, "mean_states_per_eV_per_atom_in_ranges_from_the_fermi_level": {"−1.5 to 0 eV": 0.44, "−0.3 to 0 eV": 0.69, "0 to 0.3 eV": 0.79, "0 to 1.5 eV": 0.55}, "shares_at_the_fermi_level_percent": {"Er 5d": 78, "Si 3p": 13, "the rest": 9}, "states_at_the_fermi_level_per_eV_per_atom_of_its_element": {"Er 5d": 0.96, "Si 3p": 0.2}}, "structure": {"cell": {"a": 7.345, "b": 14.392, "c": 7.592}, "sites": [["Er", "4c", 0.1469, 0.25, 0.0099], ["Er", "8d", 0.0289, 0.5988, 0.6828], ["Er", "8d", 0.1833, 0.6232, 0.1788], ["Si", "4c", 0.0189, 0.25, 0.6047], ["Si", "4c", 0.2659, 0.25, 0.3708], ["Si", "8d", 0.1458, 0.0404, 0.9721]], "relaxed_in": "r²SCAN", "starting_structure": "a measured one from the Crystallography Open Database"}, "ground_state": {"method": "r²SCAN", "program": "our DFT code", "energy_above_hull_meV_per_atom": 21, "magnetic_order_without_4f_moments": "ferromagnetic", "kind_of_order_is_decided_in_this_method": false}, "notes_on_the_results": {"notes": ["Within 1.5 eV of the Fermi level the density of states, per eV and atom and averaged over about 0.1 eV, is highest (1.09) at the lower end of that range. Within 1.5 eV of the Fermi level it is lowest (0.008) at −0.85 eV.", "The remaining notes are on the crystal's structure and ground state.", "The magnetic order is undecided, since the lowest states are too close to rank with confidence. DFT often gives a metal weak moments, outside its 4f shells, that the real one lacks, so this one's may not be real. In the real crystal, ordered 4f spins can induce such weak moments, and set their order."]}, "run_times": {"this_property": ["Our DFT code, r²SCAN single point with density of states (36 atoms, 75 k-points, 405-point k-mesh for the density of states, spin-polarised): 7.7 min on 16 vCPUs (AMD EPYC)."]}}